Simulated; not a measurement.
{"formula": "Zr5ZnSb3", "space_group": "P6_3/mcm", "property": "electron–phonon coupling and superconductivity", "method": {"name": "Harmonic phonons and their coupling to the electrons by linear response in r²SCAN, without spin–orbit coupling, and then the isotropic Eliashberg equations, with an assumed μ* of 0.13, the conventional value (arXiv:cond-mat/9604124), which we take at the phonons' root mean square energy", "program": "dft", "known_error": "In our tests on 39 superconductors it gave 0.3 to 5.5 times the measured transition temperature, and typically 1.3 times, on 20 its λ was typically 1.5 times the value inferred from experiment, and a few metals that hardly superconduct, or don't, got transitions of up to 12 K."}, "notes": ["The mesh of phonons stands for a supercell 12 Å wide. The electrons' smearing of 0.4 eV, with which the phonons were calculated, can hide a weak charge-density wave. For the sums over the Fermi surface, the phonons and their coupling were interpolated onto a much denser mesh.", "A transition temperature of zero means that none was found down to 0.1 K."], "caution": "Some of these results are doubtful; see the notes after them.", "values": {"electron_phonon_coupling_lambda": 0.24, "lambda_by_the_element_that_moves": {"Zr": 0.13, "Zn": 0.02, "Sb": 0.09}, "three_lowest_branches_share_of_lambda_percent": 7, "most_strongly_coupled_share_of_the_zone_that_gives_half_of_lambda_percent": 44, "superconducting_temperature_K": 0.0, "superconducting_temperature_at_other_mu_star_K": {"0.10": 0, "0.16": 0}, "superconducting_temperature_anisotropic_K": 0.0, "sommerfeld_coefficient_with_phonon_enhancement_mJ_per_K2_per_mol_of_formula_units": 10, "states_of_both_spins_at_fermi_level_per_eV_per_atom": 0.39, "plasma_energy_eV": 2.5, "root_mean_square_fermi_speed_1e6_m_per_s": 0.36, "coupling_weighted_logarithmic_mean_phonon_energy_meV": 17, "coupling_weighted_root_mean_square_phonon_energy_meV": 19, "lambda_times_mean_square_phonon_energy_meV2": 84, "phonon_energy_below_which_half_of_lambda_lies_meV": 17, "highest_phonon_energy_meV": 32}, "structure": {"cell": {"a": 8.635, "c": 5.847}, "sites": [["Zr", "4d", "1/3", "2/3", 0], ["Zr", "6g", 0.2677, 0, 0.25], ["Zn", "2b", 0, 0, 0], ["Sb", "6g", 0.6148, 0, 0.25]], "relaxed_in": "r²SCAN", "starting_structure": "a calculated one from the Materials Project"}, "ground_state": {"method": "r²SCAN", "program": "dft", "energy_above_hull_meV_per_atom": 0, "magnetic_order": "none"}, "notes_on_the_results": {"notes": ["The density of states is averaged over much less than 0.1 eV, and a mean over that range differs from it.", "With an eighth of the points on the mesh for the Fermi surface, λ comes out within 1%. The density of states on the mesh for the Fermi surface is 4% below the converged one, so λ is probably about as much too low. The figure that is given for the states at the Fermi level is the converged one, and not the mesh's. The phonons' own mesh wasn't refined."]}, "run_times": {"this_property": ["r²SCAN single point (18 atoms, 36 k-points): 11 s on 4 vCPUs (Intel Xeon).", "r²SCAN single point (18 atoms, 324 k-points): 9 s on 16 vCPUs (Intel Xeon).", "r²SCAN relaxation (18 atoms, 175 k-points, 2 steps): 12 s on 16 vCPUs (Intel Xeon).", "r²SCAN DFPT electron–phonon coupling with its ground state, Boltzmann resistivity and Eliashberg equations (18 atoms, 6×6×6 k-mesh, 2×2×2 q-mesh, 14×14×14 fine k- and q-mesh): 23 min on 60 vCPUs (Intel Xeon).", "Together these used 24 vCPU-hours."]}}